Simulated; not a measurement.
{"formula": "GeS", "space_group": "Imm2", "property": "one free layer's structure and bands, and the energy to peel it off the crystal", "method": {"name": "r²SCAN+rVV10, with HSE06 for the gap that is marked so", "program": "dft", "known_error": "In our tests its exfoliation energies lay within the wide scatter of measurements for three crystals and 35% under the one measurement for a fourth, the gaps of 11 monolayers were on average a fifth narrower than tunnelling spectra give on a substrate (which itself narrows them), and the ionisation energies of three dichalcogenides were within 0.15 eV of the usual values on a substrate, so that with the narrow gaps their affinities came out 0.4 to 0.6 eV too large, while wide-gap BN's ionisation energy was 1.5 eV too small. Those tests were all without HSE06."}, "notes": ["The layer's values leave out spin–orbit coupling.", "The layer was relaxed with about 14 Å of vacuum between its images, keeping its symmetry, and wasn't tested for distortions or unstable vibrations. Its cell is converged to about 0.3% by its stress, with any steps made between relaxations in fixed cells.", "The space group and the ground state are the bulk crystal's, as are the sizes of the errors in the later notes, though their warnings about the method hold for the layer too."], "caution": "Some of these results are doubtful; see the notes after them.", "structure": {"free_layer": {"layer_group_in_its_standard_setting": "pm2_1n", "cell": {"a": 3.535, "b": 4.601, "gamma": 90.0}, "columns": ["element", "x", "y", "height_Å"], "atoms": [["Ge", 0.5, 0.6748, -1.302], ["Ge", 0.0, 0.1749, 1.302], ["S", 0.0, 0.3251, -1.002], ["S", 0.5, 0.8252, 1.002]], "relaxed_in": "r²SCAN+rVV10"}, "bulk_crystal": {"cell": {"a": 3.564, "b": 12.023, "c": 4.46}, "sites": [["Ge", "4d", 0, 0.1433, 0], ["S", "4d", 0, 0.3379, 0.136]], "relaxed_in": "r²SCAN+rVV10", "starting_structure": "a calculated one from the Alexandria database"}}, "values": {"exfoliation_energy_meV_per_Å2": 14.8, "exfoliation_energy_meV_per_atom": 59, "exfoliation_energy_from_a_better_stacking_meV_per_Å2": 27.0, "layer_band_gap_eV": 1.98, "layer_gap_is_direct": true, "layer_valence_top_at": "Γ", "layer_conduction_bottom_at": "Γ", "layer_band_gap_hse06_eV": 2.42, "layer_ionisation_energy_eV": 5.33, "layer_electron_affinity_eV": 3.35, "layer_magnetic_order": "none", "layer_thickness_between_outermost_nuclei_Å": 2.6, "layer_strain_when_freed_percent": {"least": -0.8, "greatest": 3.2}, "layer_spacing_in_the_crystal_Å": 6.01, "shortest_contact_between_layers_Å": 3.45}, "ground_state": {"method": "r²SCAN+rVV10", "program": "dft", "energy_above_hull_meV_per_atom": 80, "magnetic_order": "none"}, "notes_on_the_results": {"notes": ["By an estimate from runs of rigid layers, the crystal would gain 12.1 meV/Å² by sliding its layers to another stacking.", "Where the edges lie is less sure than the gap, since other valleys may come close.", "In HSE06, by the DFT code, at the same positions and without spin–orbit coupling, the layer's gap is 2.42 eV, direct or nearly so. The crystal's gap in HSE06 is 0.87 eV.", "The shortest contact between the crystal's layers is Ge–Ge, which may be partly a chemical bond, unlike those in the van der Waals crystals of our tests.", "The remaining notes are on the crystal's structure and ground state.", "Another structure of this formula, a measured one (COD 2107064) in space group Pnma, lies 60 meV per atom below the crystal.", "In r²SCAN+rVV10, a gap as narrow as this crystal's is often half the real one, or less."]}, "run_times": {"this_property": ["r²SCAN+rVV10 single point, 33 runs (4 atoms): from 11 s (63 k-points, cell with vacuum) to 20 s (378 k-points) on 4 vCPUs (AMD EPYC), summing to 9.5 min.", "r²SCAN+rVV10 relaxation in a fixed cell, 6 runs (4 atoms, 63 k-points, cell with vacuum): from 9 s (3 steps) to 18 s (4 steps) on 4 vCPUs (AMD EPYC), summing to 78 s.", "r²SCAN+rVV10 single point with band energies, 3 runs (4 atoms, 35 k-points, cell with vacuum): from 14 s (bands at 23 k-points) to 24 s (bands at 69 k-points) on 4 vCPUs (AMD EPYC), summing to 53 s.", "HSE06 single point with band energies, 2 runs (4 atoms): 20 s (50 k-points, bands at 5 k-points) and 21 s (243 k-points, bands at 4 k-points) on 16 vCPUs (AMD EPYC).", "Together these used 58 vCPU-minutes."]}}